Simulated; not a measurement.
{"formula": "BaSrAg10", "space_group": "Pmmm", "property": "relaxed structure and formation energy", "method": {"name": "r²SCAN", "program": "dft", "known_error": "On alloys and other crystals with few anions or none in our tests, it missed measured formation enthalpies by 0.05 eV per atom and volumes by 1.5% on average. Its competing phases and elements may have used any of our builds. Put on one zero, their energies agreed within 0.13 meV per atom in nine of ten, but about one magnetic run in fifty ended in another state."}, "notes": ["A learned potential took the relaxation's first steps, and DFT finished it. No distortion of lower symmetry was looked for, except any that an order of spins or orbitals brings, so the crystal may be unstable against one.", "The hull is built from a list of measured and predicted phases of these elements, in the same method. Most of those were relaxed by a learned potential and then loosely by DFT, which in a few left the potential's cell as it was.", "In our tests the cohesive energies of 22 transition metals missed by 0.4 eV per atom on average, and a compound carries its elements' errors in proportion.", "The states at the Fermi level are averaged over about 0.1 eV.", "A label such as Ag1 counts that element's sites, in the structure's order.", "The formation energy is relative to bcc Ba, fcc Sr (ferromagnetic in r²SCAN, unlike the real metal; the moments lower that metal by about 8 meV per Sr atom) and fcc Ag.", "Our list of phases has no other structure of this formula, so none was compared."], "structure": {"cell": {"a": 4.613, "b": 5.768, "c": 9.981}, "sites": [["Ba", "1a", 0, 0, 0], ["Sr", "1g", 0, 0.5, 0.5], ["Ag", "1d", 0.5, 0, 0.5], ["Ag", "1f", 0.5, 0.5, 0], ["Ag", "2q", 0, 0, 0.3383], ["Ag", "2r", 0, 0.5, 0.1721], ["Ag", "4v", 0.5, 0.2524, 0.2545]], "relaxed_in": "r²SCAN", "before_relaxation": {"source": "a calculated one from the Alexandria database", "space_group": "Pmmm", "cell": {"a": 4.659, "b": 5.844, "c": 10.117}, "sites": [["Ba", "1a", 0, 0, 0], ["Sr", "1g", 0, 0.5, 0.5], ["Ag", "1d", 0.5, 0, 0.5], ["Ag", "1f", 0.5, 0.5, 0], ["Ag", "2q", 0, 0, 0.3393], ["Ag", "2r", 0, 0.5, 0.1728], ["Ag", "4v", 0.5, 0.2521, 0.2542]]}}, "values": {"formation_energy_eV_per_atom": -0.174, "energy_above_hull_meV_per_atom": 0, "cohesive_energy_eV_per_atom": 2.88, "band_gap_eV": 0.0, "states_at_fermi_level_per_eV_per_atom": 0.4, "unenhanced_sommerfeld_coefficient_mJ_per_K2_per_mol_of_atoms": 0.94, "density_g_per_cm3": 8.15, "volume_Å3_per_atom": 22.13, "magnetic_order": "none", "dimensions_of_bonding": 3, "is_polar": false, "nearest_neighbours_Å": {"Ag–Ag": 2.82, "Sr–Ag": 3.27, "Ba–Ag": 3.36}, "neighbours": {"Ba": "18 Ag at 3.36 to 3.73 Å", "Sr": "18 Ag at 3.27 to 3.69 Å", "Ag1": "8 Ag (4 at 2.82 and 4 at 2.85 Å) and 4 Sr at 3.69 Å [icosahedron]", "Ag2": "8 Ag (4 at 2.88 and 4 at 2.91 Å) and 4 Ba at 3.69 Å [icosahedron]", "Ag3": "9 Ag (6 at 2.82 to 2.85 and 3 at 3.23 to 3.33 Å), 2 Sr at 3.30 Å and 1 Ba at 3.38 Å", "Ag4": "9 Ag (6 at 2.83 to 2.88 and 3 at 3.33 to 3.43 Å), 1 Sr at 3.27 Å and 2 Ba at 3.36 Å", "Ag5": "8 Ag at 2.83 to 2.91 Å, 2 Sr at 3.66 Å and 2 Ba at 3.73 Å [icosahedron]"}, "lowest_mixture_of_other_formulas": [{"formula": "BaAg5", "space_group": "P6/mmm", "share_of_atoms": 0.5, "formation_energy_eV_per_atom": -0.164, "structure_is_from": "the Materials Project"}, {"formula": "SrAg5", "space_group": "P6/mmm", "share_of_atoms": 0.5, "formation_energy_eV_per_atom": -0.181, "structure_is_from": "the Materials Project"}], "energy_above_that_mixture_meV_per_atom": -2}, "notes_on_the_results": {"notes": ["The relaxed crystal is itself among the listed phases, one from Alexandria.", "No lower state came from starting with parallel spins."]}, "run_times": {"relaxation_and_ground_state": ["The learned potential PET-MAD, first guess at the structure, which DFT may not use (12 atoms): 12 s on 4 vCPUs (Intel Xeon).", "r²SCAN single point, 4 runs (12 atoms): from 20 s (120 k-points, light settings) to 37 s (120 k-points, spin-polarised, light settings) on 4 vCPUs (Intel Xeon), summing to 2.0 min.", "r²SCAN single point (12 atoms, 336 k-points): 8 s on 16 vCPUs (AMD EPYC).", "r²SCAN relaxation (12 atoms, 144 k-points, 5 steps): 8 s on 16 vCPUs (AMD EPYC).", "r²SCAN single point with band energies (12 atoms, 180 k-points, bands at 174 k-points): 10 s on 16 vCPUs (AMD EPYC).", "Together these used 16 vCPU-minutes."]}}